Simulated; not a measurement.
{"formula": "La4Pd12Sn", "space_group": "Im-3m", "property": "Mössbauer parameters", "of": {"nucleus": "119Sn"}, "method": {"name": "r²SCAN", "program": "dft", "known_error": "In our tests its isomer shifts missed 27 measured ones by 0.12 mm/s on average, and its splittings were typically a quarter off, and too large for tin(II)."}, "notes": ["The parameters are for atoms at rest. Velocities are for the γ ray of 23.87 keV.", "The isomer shift is against CaSnO₃ or SnO₂, from the density at the nucleus by a straight line that is fitted to the measured shifts of 27 sites. How well it ranks similar crystals hasn't been tested.", "The values leave out spin–orbit coupling."], "values": {"sites": {"Sn": {"isomer_shift_mm_per_s": 1.47, "quadrupole_splitting_mm_per_s": 0}}}, "structure": {"cell": {"a": 8.698}, "sites": [["La", "8c", 0.25, 0.25, 0.25], ["Pd", "12d", 0.25, 0, 0.5], ["Pd", "12e", 0.3045, 0, 0], ["Sn", "2a", 0, 0, 0]], "relaxed_in": "r²SCAN", "starting_structure": "a calculated one from the Alexandria database"}, "ground_state": {"method": "r²SCAN", "program": "dft", "energy_above_hull_meV_per_atom": 0, "magnetic_order": "none"}, "notes_on_the_results": {"notes": ["By Löwdin's projections, Sn's valence shell holds 1.31 s and 3.01 p electrons. These counts move charge from anions to cations, so they compare only between sites with like neighbours, and to about 0.03 electron. In a few test crystals an s electron was worth about +3.6 mm/s of shift, and a p electron −0.4."]}, "run_times": {"this_property": ["r²SCAN single point with electric field gradients (17 atoms, 9×9×9 k-mesh): 8 s on 16 vCPUs (AMD EPYC).", "r²SCAN single point with electric field gradients (17 atoms, 7×7×7 k-mesh): 32 s on 4 vCPUs (Intel Xeon).", "r²SCAN single point (17 atoms, 7×7×7 k-mesh): 51 s on 4 vCPUs (Intel Xeon).", "Together these used 7.7 vCPU-minutes."]}}